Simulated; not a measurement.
{"subject": "Segregation of Sb in place of Si to the coincidence interface of Si-terminated NiSi2(111) with N-terminated TiN(111)", "series": ["Guests in place of Si at the coincidence interface of Si-terminated NiSi2(111) with N-terminated TiN(111), in which the guest changes", "Sb in place of Si at the interfaces of NiSi2 (fluorite), in which the other material or the faces that meet changes"], "method": "Plane-wave PAW r²SCAN, at a cutoff of 510 eV, with no spin–orbit coupling, zero-point energy or entropy. The periodic cell has 192 sites and one guest for every 0.88 nm² of the interface, 10.1 Å from its images. Its size is fixed, and its second interface, whose atoms are held, is 16.2 Å away across the NiSi2. The learned potential PET-MAD proposed forms at the interface from 88 starts. r²SCAN relaxed 7 of those forms, mostly the likeliest to be lowest. The perfect crystal, in a cell of 96 sites, was searched likewise. Throughout, the perfect crystal included, the guest replaces one Si atom. It may prefer another sort of site, which isn't compared here. A guest beside a vacancy wasn't tried, and a large one may lie lower there. Nor was it tried on the sites of the TiN or inside that, where it may lie lower. Relaxations ran to 0.015 eV/Å, looser than the program's default, on 4 k-points with a Gaussian smearing of 0.25 eV. Each energy is a single point on 27 k-points, at a smearing of 0.15 eV, with a search for lower electronic states, extrapolated to no smearing. In those the program solves a few k-points and interpolates to the rest, which isn't its default, and the search's trials take a coarser mesh. The other cells' meshes are about as dense. The other methods are such single points on r²SCAN's lowest structures, scaled to their own volume of NiSi2: PBEsol (480 eV, lengths × 1.0007) and RPBE (480 eV, lengths × 1.0174). Neighbours are an element's atoms up to 1.25 times as far as its nearest. A segregation energy is a form's energy less that of the guest's lowest form in the perfect crystal, so a negative one means that the interface binds it. Whether the guest would dissolve or precipitate isn't tested.", "known_errors": "In our tests on 6 cases at interfaces, twice the area moved the lowest segregation energy by 0.04 eV on average (8% of the mean size, and at most 0.11 eV), and the change in the work of separation by 0.07 eV on average (8% of the mean size, and at most 0.18 eV). Harder searches on other potentials found a form over 0.05 eV lower, in the bulk or at the interface, in none of 20 random cases, and on the faces in 4 of 20. None of those tests had a compound wire or SiO2. ", "lab_check": "Too few measurements could be compared to pass or fail our segregation energies at interfaces. Against the only one, a loosely measured enthalpy at Al's interface with Al₂O₃, r²SCAN bound the guest too weakly, by 57% of the measured size.", "clean_interface": {"method": "r²SCAN", "surface_cells_of_wire_and_partner": [7, 12], "angle_between_their_shortest_lattice_vectors_deg": 10.9, "wire_strain_percent": 0, "partner_principal_strains_percent": [-2.8, -2.8], "wire_thickness_A": 16.2, "partner_thickness_A": 8.8, "wire_atoms_in_a_full_layer": 21, "wire_atoms_added_at_the_interface": 3, "wires_outer_layers": [{"atoms": 24, "spacing_from_the_partners_first_layer_A": 2.59}], "pairs_across_the_interface": {"Ni-N": {"shortest_A": 3.07}, "Ni-Ti": {"shortest_A": 3.98}, "Si-N": {"shortest_A": 1.75, "within_2.18_A": {"pairs_per_nm2": 18.2, "mean_A": 1.8}}, "Si-Ti": {"shortest_A": 2.71, "within_3.25_A": {"pairs_per_nm2": 17.1, "mean_A": 2.85}}}, "a_layer_of_the_wire": "It has 3 planes, over which its values are means. The outermost plane is 1.34 Å from the partner's first layer.", "work_of_separation_J_m2": 2.69, "parted_face": "The faces keep the interface's own arrangement or number of atoms, so they aren't both perfect.", "work_of_adhesion_against_a_perfect_face_J_m2": 2.26, "work_of_parting_one_layer_within_the_wire_J_m2": 2.46, "doubts": ["Some of these results are doubtful; see the notes after them."], "found_by": "learned potentials' searches over translations and the number of the wire's formula units, with the lowest forms relaxed in r²SCAN. The orientation and termination were chosen, and the interface was kept sharp.", "antisites": "The clean interface already has Si on a site of the crystal's Ni (1.7 Å from the plane) and Ni on a site of the crystal's Si (4.1 Å from the plane). Sites here are named by their atoms in the clean cell. So a guest or vacancy in such an atom's place is really on the other sublattice, and its binding includes that antisite's removal, while the other element in its place restores the crystal's order.", "notes_on_the_results": {"doubts": ["At this strain the bare N-terminated face is metastable. "]}}, "in_the_perfect_crystal": [{"form": "in place of Si", "r²SCAN": {"site_without_the_guest": {"neighbours": "4 Ni at a mean 2.33 Å and 6 Si at a mean 2.69 Å", "Voronoi_volume_A3": 14.0}, "guest_to_neighbours_A": {"Ni": [2.46, 2.46, 2.46, 2.46], "Si": [2.79, 2.79, 2.79, 2.79, 2.79, 2.79]}, "guest_Voronoi_volume_A3": 16.0, "largest_move_of_the_host_A": 0.13, "guest_Bader_charge_e": 0.29}}], "at_the_interface": [{"form": "in place of Si, 1.3 Å from the plane", "such_places_per_nm2": 1.14, "r²SCAN": {"site_without_the_guest": {"neighbours": "1 N at a mean 1.80 Å and 3 Ni at a mean 2.42 Å", "Voronoi_volume_A3": 14.6}, "guest_to_neighbours_A": {"N": [2.08], "Ni": [2.49, 2.51, 2.52], "Si": [2.82, 2.89, 2.91, 3.34, 3.46, 3.52]}, "guest_Voronoi_volume_A3": 16.6, "largest_move_of_the_host_A": 0.23, "guest_Bader_charge_e": 0.76, "segregation_energy_eV": -1.36}}, {"form": "in place of Si, 1.2 Å from the plane", "such_places_per_nm2": 1.14, "r²SCAN": {"site_without_the_guest": {"neighbours": "1 N at a mean 1.80 Å and 3 Ni at a mean 2.41 Å", "Voronoi_volume_A3": 14.2}, "guest_to_neighbours_A": {"N": [2.1], "Ni": [2.44, 2.47, 2.56], "Si": [2.78, 2.92, 3.01, 3.07]}, "guest_Voronoi_volume_A3": 16.2, "largest_move_of_the_host_A": 0.22, "guest_Bader_charge_e": 0.73, "segregation_energy_eV": -1.36}}, {"form": "in place of Si, 3.0 Å from the plane (the roomiest site)", "such_places_per_nm2": 1.14, "r²SCAN": {"site_without_the_guest": {"neighbours": "4 Ni at a mean 2.36 Å and 5 Si at a mean 2.73 Å", "Voronoi_volume_A3": 15.3}, "guest_to_neighbours_A": {"Ni": [2.44, 2.45, 2.51, 2.59], "Si": [2.75, 2.79, 2.91, 2.96, 3.05, 3.25]}, "guest_Voronoi_volume_A3": 17.6, "largest_move_of_the_host_A": 0.21, "guest_Bader_charge_e": 0.33, "segregation_energy_eV": -1.23}}, {"form": "in place of Si, 3.2 Å from the plane", "such_places_per_nm2": 1.14, "r²SCAN": {"site_without_the_guest": {"neighbours": "4 Ni at a mean 2.37 Å and 5 Si at a mean 2.61 Å", "Voronoi_volume_A3": 13.9}, "guest_to_neighbours_A": {"Ni": [2.47, 2.5, 2.51, 2.62], "Si": [2.7, 2.72, 2.85, 2.88, 2.93, 3.34]}, "guest_Voronoi_volume_A3": 16.9, "largest_move_of_the_host_A": 0.7, "guest_Bader_charge_e": 0.33, "segregation_energy_eV": -1.2}}, {"form": "in place of Si, 1.1 Å from the plane", "such_places_per_nm2": 1.14, "r²SCAN": {"site_without_the_guest": {"neighbours": "1 N at a mean 1.77 Å and 2 Ni at a mean 2.37 Å", "Voronoi_volume_A3": 14.3}, "guest_to_neighbours_A": {"N": [2.06], "Ni": [2.47, 2.49], "Si": [2.62, 2.81, 2.97, 3.16]}, "guest_Voronoi_volume_A3": 16.5, "largest_move_of_the_host_A": 0.32, "guest_Bader_charge_e": 0.71, "segregation_energy_eV": -1.14}}, {"form": "in place of Si, 1.1 Å from the plane", "such_places_per_nm2": 1.14, "r²SCAN": {"site_without_the_guest": {"neighbours": "1 N at a mean 1.78 Å, 2 Ni at a mean 2.46 Å and 4 Si at a mean 2.73 Å", "Voronoi_volume_A3": 14.1}, "guest_to_neighbours_A": {"N": [2.1], "Ni": [2.4, 2.6], "Si": [2.6, 2.86, 2.9, 2.92, 3.23]}, "guest_Voronoi_volume_A3": 16.1, "largest_move_of_the_host_A": 0.35, "guest_Bader_charge_e": 0.68, "segregation_energy_eV": -1.07}}, {"form": "in place of Si, on the plane (the tightest site)", "such_places_per_nm2": 1.14, "r²SCAN": {"site_without_the_guest": {"neighbours": "3 N at a mean 1.80 Å, 1 Ni at a mean 2.29 Å and 3 Si at a mean 2.73 Å", "Voronoi_volume_A3": 9.8}, "guest_off_that_site_A": 0.31, "guest_to_neighbours_A": {"N": [2.03, 2.07, 2.1], "Ni": [2.33], "Si": [2.46, 2.92, 3.05]}, "guest_Voronoi_volume_A3": 12.6, "largest_move_of_the_host_A": 0.35, "guest_Bader_charge_e": 1.49, "segregation_energy_eV": 1.88}}], "lowest_form": {"segregation_energy_eV": {"r²SCAN": -1.36, "PBEsol": -1.27, "RPBE": -1.16}, "agreement": "The methods agree on the sign. In r²SCAN, PBEsol and RPBE the interface binds the guest. They span 0.20 eV, or 15% of the largest."}, "cohesion": {"method": "The cell is parted between its two materials by 13 Å of vacuum, with a dipole correction, and relaxed. The change in the work of separation is the guest's energy on the faces less that in its lowest form at the interface (Rice and Wang's measure), so a positive one strengthens it and a negative one embrittles it. This is ideal brittle parting, with no plasticity, and it matters only as far as the guest gathers there. r²SCAN relaxed 3 of the potential's forms on the faces. The two materials stay joined at the cell's second interface.", "lab_check": "This sort missed its lab check, of the sign of a guest's effect on adhesion. With the guest in the lowest form that counted on either face, r²SCAN (in some cases r²SCAN+rVV10) had the right sign in 12 of 13 cases where it lowers a measured adhesion, and in 6 of 11 where it raises one (3 of 11 before we found values on oxides' faces unsound, and stopped counting them). With the guest kept on the wire's face those were 9 of 13 and 9 of 11. Most of the measurements are loose, and a bare face can be far more reactive than a real one.", "doubts": ["Some of these results are doubtful; see the notes after them."], "with_the_guest_on_the_face_of_the_wire": {"form": "in place of Si, in the outermost plane of the face of NiSi2", "r²SCAN": {"site_without_the_guest": {"neighbours": "2 Ni at a mean 2.32 Å and 1 Si at a mean 2.56 Å"}, "guest_off_that_site_A": 0.71, "guest_to_neighbours_A": {"Ni": [2.57, 2.64], "Si": [2.73, 2.9, 3.24]}, "largest_move_of_the_host_A": 0.19, "guest_Bader_charge_e": 0.21, "change_in_work_function_eV": -0.11, "segregation_energy_eV": -3.4}, "change_in_work_of_separation_eV_per_guest": {"r²SCAN": -2.04, "PBEsol": -1.78, "RPBE": -1.7}}, "with_the_guest_on_the_face_of_the_other_material": {"form": "1.4 Å beyond the outermost plane of the face of TiN, with one Si site left empty on the other face", "r²SCAN": {"site_without_the_guest": {"neighbours": "3 Ni at a mean 2.31 Å and 4 Si at a mean 2.77 Å"}, "guest_to_neighbours_A": {"N": [2.07, 2.07, 2.07]}, "largest_move_of_the_host_A": 0.4, "guest_Bader_charge_e": 1.77, "change_in_work_function_eV": -2.11}}, "notes_on_the_results": {"doubts": ["Relaxed again without the guest, the host of the form on the TiN ends in another form, 0.17 eV below the clean parted cell in r²SCAN. The guest's energies there count from that host. If it takes that form only once the guest has gone, they're too high by as much.", "The clean NiSi2 parts more easily within itself, so this isn't where the joint would break, and its own atoms may also gain by staying on the other face.", "So its faces are metastable, and the value of a guest that disturbs them is unsure by up to about 1.0 eV."]}}, "structure": {"about": "The lowest form at the interface, relaxed in r²SCAN, in Å, from the guest outwards. The interface is normal to z.", "cell": [[9.52, 3.298, 0.0], [-7.616, 6.596, 0.0], [-0.016, -0.353, 24.929]], "atoms": "Sb 0.00 0.00 0.00; N 0.33 0.09 2.06; Ni 2.03 0.97 -1.08; Ni -0.03 -2.21 -1.18; Ni -1.86 1.37 -1.01; Si 0.14 2.17 -1.80; Si -2.07 -1.02 -1.74; Si 1.97 -1.22 -1.76; N -2.56 0.74 1.98; Si -2.18 2.31 1.05; N -1.64 -2.11 2.10; Ti 0.07 -1.61 3.04; Si 2.03 2.80 0.24; Si 1.70 -3.09 0.15; Ti -0.85 1.17 3.23; N 1.37 -2.74 1.87; N -0.70 2.96 1.91; Si 3.67 -0.28 0.08; Ti 1.97 0.60 3.05; N 2.22 2.35 1.95; N 3.34 -0.41 1.85; Si -1.81 1.09 -3.29; Si -1.81 -3.41 -0.70; Si 1.97 0.97 -3.33; Si 0.05 -2.27 -3.40; Ni -4.01 0.06 -0.97; Si -3.05 -2.63 1.17; Si -4.05 0.11 1.16; Ni 0.14 4.28 -1.04; Ti -2.73 -0.96 3.36; Ni 3.70 -2.37 -0.96; N -1.14 -0.47 4.45; Ni -1.88 -1.13 -4.08; Ni 0.12 2.10 -4.16; Si -0.16 4.53 1.12; Ti 2.97 -2.11 2.96; Si 3.85 2.07 -1.81; Ni 1.98 -1.23 -4.12; N 1.67 -1.02 4.33; Ti 1.01 3.32 3.24; Si -3.84 2.14 -1.86; N 0.70 1.70 4.44; Si 0.07 -0.10 -4.84; Si 0.11 -4.45 -1.92; N -4.21 -1.49 1.97; N -3.31 3.31 2.00; Ti -3.78 1.79 3.29; Ti -1.79 -3.74 3.34; Si 0.08 4.28 -3.33; N -2.15 2.30 4.45; N -0.21 -3.22 4.41; Si -3.77 -2.36 -3.30; Si 3.86 -2.32 -3.26; Ti 0.38 0.07 5.67; N -5.23 1.06 2.07; Ti 4.77 0.10 3.21; N 3.53 1.18 4.42; Ni 5.66 0.85 -1.00; Ni -3.68 2.16 -4.17; Ni 3.87 2.00 -4.14; Si -5.90 1.15 -0.44; N -4.09 0.09 4.46; N -3.12 -2.64 4.49; Si 5.68 -1.35 -1.68; Si -1.80 3.19 -4.89; Ni 0.02 -4.46 -4.18; Si -3.84 -0.04 -4.76; Si 2.07 3.23 -4.79; Si -1.88 -3.36 -4.80; Si 3.88 -0.15 -4.86; Ti -2.46 0.64 5.68; Si 1.98 -3.47 -4.81; Ti -1.49 -2.11 5.69; N 2.58 -3.73 4.37; Ti 1.33 -2.66 5.59; Ni -5.62 0.96 -2.87; Ti -0.57 2.86 5.70; N 4.48 -1.52 4.41; Ti 2.26 2.27 5.69; Ti 3.26 -0.45 5.66; Ti -5.73 -0.50 3.20; N 6.23 -0.95 1.94; Si -1.86 -1.17 -6.37; Si 0.11 2.10 -6.43; Si 2.00 -1.23 -6.40; N -0.86 1.14 6.92; N 0.10 -1.56 6.93; Ti 5.74 -2.60 3.29; Ni 0.09 -0.12 -7.17; Ni 5.78 -1.25 -4.10; N 1.97 0.64 6.97; Ti -4.38 -1.56 5.70; Ti -0.59 -4.87 5.68; N -2.80 -1.02 6.90; Ti -6.62 2.22 3.04; Ti 4.18 -3.17 5.64; Si -3.73 2.10 -6.42; N 2.94 -2.06 6.89; Si 3.89 2.10 -6.41; N 1.00 3.37 6.95; Ti -5.35 1.18 5.65; N -3.76 1.75 6.82; Ni -1.84 -3.39 -7.11; Ni -1.81 3.18 -7.22; N -1.84 -3.75 6.94; Ni -3.74 -0.09 -7.20; Ni 2.00 3.19 -7.20; N 1.01 -4.27 6.87; Ni 3.90 -0.11 -7.20; Si -1.81 0.98 -7.94; Ni 2.00 -3.40 -7.21; Si 1.99 0.99 -7.94; Si 0.06 -2.32 -7.91; N -6.94 0.63 4.41; Ti -1.26 -0.54 8.19; Ti 6.09 -0.97 5.71; N 4.80 0.11 6.95; Ti 0.63 1.72 8.25; Ti 1.70 -1.04 8.22; Ti -2.18 2.18 8.05; Si 5.78 -1.23 -6.40; N -8.31 1.68 2.10; Ti -0.20 -3.17 8.17; N 7.35 -2.11 4.49; N -5.71 -0.45 6.91; Si 0.09 4.32 -7.92; Si -3.72 -2.30 -7.92; Ti -4.16 0.17 8.07; Ti 3.57 1.27 8.25; Si 3.90 -2.30 -7.95; Ti -3.17 -2.62 8.18; Ti 2.69 -3.70 8.04; N 0.35 0.00 9.29; N 5.79 -2.65 6.90; Si 0.09 -0.13 -9.50; Ti 4.60 -1.55 8.20; N -2.57 0.56 9.23; Si -5.64 1.00 -7.95; N -0.71 2.77 9.39; N -1.56 -2.21 9.44; N 2.23 2.37 9.29; N 1.46 -2.74 9.36; N 3.33 -0.45 9.29; Si -7.52 2.09 -6.42; Si -1.82 -3.40 -9.44; Si -1.81 3.18 -9.53; Si -3.73 -0.09 -9.51; Si 1.98 3.20 -9.51; Si 3.92 -0.10 -9.51; Si 2.01 -3.40 -9.52; N -4.37 -1.40 9.39; Ni -1.80 0.95 -10.27; Ni 0.06 -2.35 -10.21; Ni 1.99 0.99 -10.27; N -0.64 -4.76 9.44; N 4.31 -3.25 9.22; N -5.36 1.33 9.22; Ti -6.97 0.74 8.19; Si 0.14 -0.33 10.97; Si -3.46 -0.32 10.54; Ni 0.07 4.34 -10.22; Ni -3.67 -2.30 -10.22; Si -1.83 -3.75 10.33; Si -2.10 3.01 10.53; Si 0.06 2.14 -10.98; Si 1.97 -1.25 -10.96; Ti 7.36 -2.17 8.19; Ni 3.93 -2.28 -10.27; Si -1.78 -1.23 -11.11; N 6.21 -0.99 9.45; Si 1.96 -4.04 10.53; Si 2.07 2.72 10.97; Si 3.73 -0.48 10.97; Ni -1.76 -1.59 11.51; Ni -5.66 1.01 -10.28; Si -3.71 2.09 -10.99; Si 3.95 2.10 -10.98; Ni 0.09 1.83 11.75; Ni 1.90 -1.59 11.77; Si -1.80 0.67 12.27; Ni -3.73 1.74 11.73; Si 1.99 0.64 12.33; Ni 3.96 1.68 11.75; Si 5.81 -1.17 -11.11; Si 0.07 -2.74 12.35; Ni 5.78 -1.49 11.51; Si 0.01 3.99 12.35; Si 3.84 -2.66 12.28; Si -3.65 -2.63 12.36; Si -5.61 0.60 12.26; Si -7.56 2.08 -11.12; Ni -7.60 1.70 11.51"}, "run_times": ["relaxations with the learned potential PET-MAD, which propose the guest's sites, 3 runs (96 to 192 atoms): 75 to 1,427 s each on 16 vCPUs (AMD EPYC).", "r²SCAN relaxation, 12 runs (96 to 192 atoms): 94 to 817 s each on 8 vCPUs (AMD EPYC, Intel Xeon).", "r²SCAN single point, with a search for lower electronic states, in the DFT code, 2 runs (96 atoms): 442 to 583 s each on 8 vCPUs (AMD EPYC, Intel Xeon).", "PBEsol stresses of the perfect crystal, for its lattice, in the DFT code (3 atoms): 6 s on 16 vCPUs (AMD EPYC).", "PBEsol single point, with a search for lower electronic states, in the DFT code, 2 runs (96 atoms): 231 to 761 s each on 8 vCPUs (AMD EPYC, Intel Xeon).", "RPBE stresses of the perfect crystal, for its lattice, in the DFT code (3 atoms): 6 s on 16 vCPUs (AMD EPYC).", "RPBE single point, with a search for lower electronic states, in the DFT code, 2 runs (96 atoms): 277 to 297 s each on 8 vCPUs (AMD EPYC, Intel Xeon).", "r²SCAN single point, with a search for lower electronic states, in the DFT code, 3 runs (192 atoms): 48 to 85 s each on one H100.", "r²SCAN single point, with a search for lower electronic states, in the DFT code, 10 runs (192 atoms): 667 to 2,413 s each on 16 vCPUs (AMD EPYC, Intel Xeon, Intel Xeon 6975P-C).", "PBEsol single point, with a search for lower electronic states, in the DFT code (192 atoms): 570 s on 16 vCPUs (Intel Xeon).", "PBEsol single point, with a search for lower electronic states, in the DFT code, 5 runs (192 atoms): 30 to 41 s each on one H100.", "RPBE single point, with a search for lower electronic states, in the DFT code (192 atoms): 487 s on 16 vCPUs (Intel Xeon).", "RPBE single point, with a search for lower electronic states, in the DFT code, 5 runs (192 atoms): 27 to 49 s each on one H100.", "r²SCAN relaxation (192 atoms): 36 s on one H100.", "r²SCAN relaxation, 6 runs (192 atoms): 368 to 906 s each on 16 vCPUs (AMD EPYC, AMD EPYC 9755, Intel Xeon)."]}